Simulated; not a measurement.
{"material": "amorphous Hf₀.₆La₀.₄O₁.₈ on 4H-SiC", "family": "amorphous insulators on GaN and silicon carbide", "design": {"channel": "4H-SiC", "host": "Hf", "guest": "La", "share": 0.4, "nitrogen": 0}, "what": "one periodic stack of amorphous Hf₀.₆La₀.₄O₁.₈ and 4H-SiC(0001), with two interfaces", "formula": "Hf18La12C120H24O66Si120", "method": "Quenched from the melt with the learned potential PET-MAD, and partly relaxed in r²SCAN with the channel's inner planes held. The barriers use this stack's line-up, HSE06 edges for the channel, and dielectric-dependent PBE0 edges for the vibrating glass. The channel is two mirrored halves, whose backs are capped with hydrogen and face each other across a gap.", "check_against_measurements": {"summary": "Barriers for holes were compared with 18 photoemission values from three groups, mostly of simple oxides on GaN. A change of insulator within one group's values was 0.63 eV off, against 1.03 eV for predicting no change, but among the metal oxides alone it was hardly better than predicting no change. Barriers for electrons failed the same check (1.6 eV off, no better than no change), and oxynitrides, the interface's own dipole and the other properties are unchecked.", "properties": {"barrier for holes": {"bar": "missed, with an error in a change of 0.63 eV, where 0.5 was allowed and predicting no change gives 1.03", "least_change_taken_as_resolved": "0.65 eV"}}, "failed": {"barrier for electrons": "an error in a change of 1.63 eV, against a bar of 0.50 and 1.60 for predicting no change"}}, "known_limit": "Against 12 measured cases on GaN and SiC, ten of this method's conduction edges were within about 0.8 eV, as often high as low. MgO's was about 3 eV too low, and that of an oxide of Al and Ti 1.5 eV too high. So a change in the barrier for electrons between insulators was no better than predicting none.", "caveats": ["By our own rule, a cell is partly crystallised if its cations' strongest Bragg peak is over half a perfect crystal's. Glassy ones have 0.15 to 0.4 of it, and some lie between.", "The hybrid's gaps of these glasses can miss those of real films by about 2 eV either way. Silica's is 9.9 eV against a measured 8.9 (Afanas'ev and Stesmans, 2000), and MgO's barriers on GaN are 2.3 eV for holes and 0.1 for electrons, against a measured 1.2 and 2.8 (Supardan and colleagues, 2019)."], "against_photoemission": "This very pair wasn't compared. In the check's HfO₂ on 4H-SiC, the insulator's conduction edge over the channel's valence edge is 0.23 eV above one group's measured value, and the barrier for holes is 0.57 eV above one group's measured value. This design may miss by another amount.", "quench_ps": 14.1, "partly_crystallised": false, "strongest_bragg_peak_of_the_cations": 0.431, "barriers_ev": {"electrons": 0.337, "holes": 2.361}, "r2scan_gap_at_one_k_point_ev": 1.864, "largest_force_left_ev_angstrom": 0.019, "structure_from_learned_potential": {"lattice_angstrom": [[9.228, 5.328, 0.0], [-9.228, 5.328, 0.0], [0.0, 0.0, 44.459]], "sites_fractional": [["Si", 0.9952, 0.5045, 0.6166], ["Si", 0.1635, 0.836, 0.6169], ["Si", 0.0013, 0.0044, 0.6171], ["Si", 0.1631, 0.3346, 0.6162], ["Si", 0.3264, 0.6667, 0.6178], ["Si", 0.33, 0.1676, 0.6153], ["Si", 0.4972, 0.4987, 0.6182], ["Si", 0.6635, 0.8331, 0.6187], ["Si", 0.4934, 0.9975, 0.618], ["Si", 0.6649, 0.3329, 0.6159], ["Si", 0.8307, 0.6703, 0.6166], ["Si", 0.8308, 0.1668, 0.6085], ["C", 0.163, 0.6686, 0.6023], ["C", 0.3311, 0.0003, 0.6022], ["C", 0.1643, 0.169, 0.6017], ["C", 0.3314, 0.5017, 0.6033], ["C", 0.4972, 0.8333, 0.6038], ["C", 0.4984, 0.3339, 0.6023], ["C", 0.6627, 0.6676, 0.6032], ["C", 0.8312, 0.9992, 0.6029], ["C", 0.6617, 0.1635, 0.6025], ["C", 0.8296, 0.502, 0.6021], ["C", 0.9981, 0.8362, 0.6026], ["C", 0.9964, 0.3364, 0.6023], ["Si", 0.1662, 0.6675, 0.56], ["Si", 0.3327, 0.9994, 0.5599], ["Si", 0.1666, 0.1669, 0.5597], ["Si", 0.3338, 0.5007, 0.5604], ["Si", 0.499, 0.8327, 0.5607], ["Si", 0.4997, 0.3342, 0.5599], ["Si", 0.6653, 0.6664, 0.5604], ["Si", 0.8328, 0.9989, 0.5593], ["Si", 0.6649, 0.1657, 0.5591], ["Si", 0.8328, 0.5011, 0.5598], ["Si", 0.0, 0.8338, 0.56], ["Si", 0.0001, 0.3346, 0.559], ["C", 0.1667, 0.5, 0.5457], ["C", 0.3333, 0.8333, 0.5457], ["C", 0.1667, 1.0, 0.5457], ["C", 0.3333, 0.3333, 0.5457], ["C", 0.5, 0.6667, 0.5457], ["C", 0.5, 0.1667, 0.5457], ["C", 0.6667, 0.5, 0.5457], ["C", 0.8333, 0.8333, 0.5457], ["C", 0.6667, 1.0, 0.5457], ["C", 0.8333, 0.3333, 0.5457], ["C", 0.0, 0.6667, 0.5457], ["C", 0.0, 0.1667, 0.5457], ["Si", 0.1667, 0.5, 0.5031], ["Si", 0.3333, 0.8333, 0.5031], ["Si", 0.1667, 1.0, 0.5031], ["Si", 0.3333, 0.3333, 0.5031], ["Si", 0.5, 0.6667, 0.5031], ["Si", 0.5, 0.1667, 0.5031], ["Si", 0.6667, 0.5, 0.5031], ["Si", 0.8333, 0.8333, 0.5031], ["Si", 0.6667, 1.0, 0.5031], ["Si", 0.8333, 0.3333, 0.5031], ["Si", 0.0, 0.6667, 0.5031], ["Si", 0.0, 0.1667, 0.5031], ["C", 0.1667, 0.6667, 0.4889], ["C", 0.3333, 0.0, 0.4889], ["C", 0.1667, 0.1667, 0.4889], ["C", 0.3333, 0.5, 0.4889], ["C", 0.5, 0.8333, 0.4889], ["C", 0.5, 0.3333, 0.4889], ["C", 0.6667, 0.6667, 0.4889], ["C", 0.8333, 0.0, 0.4889], ["C", 0.6667, 0.1667, 0.4889], ["C", 0.8333, 0.5, 0.4889], ["C", 0.0, 0.8333, 0.4889], ["C", 0.0, 0.3333, 0.4889], ["Si", 0.1667, 0.6667, 0.4465], ["Si", 0.3333, 0.0, 0.4465], ["Si", 0.1667, 0.1667, 0.4465], ["Si", 0.3333, 0.5, 0.4465], ["Si", 0.5, 0.8333, 0.4465], ["Si", 0.5, 0.3333, 0.4465], ["Si", 0.6667, 0.6667, 0.4465], ["Si", 0.8333, 0.0, 0.4465], ["Si", 0.6667, 0.1667, 0.4465], ["Si", 0.8333, 0.5, 0.4465], ["Si", 0.0, 0.8333, 0.4465], ["Si", 0.0, 0.3333, 0.4465], ["C", 1.0, 0.5, 0.4325], ["C", 0.1667, 0.8333, 0.4325], ["C", 0.0, 0.0, 0.4325], ["C", 0.1667, 0.3333, 0.4325], ["C", 0.3333, 0.6667, 0.4325], ["C", 0.3333, 0.1667, 0.4325], ["C", 0.5, 0.5, 0.4325], ["C", 0.6667, 0.8333, 0.4325], ["C", 0.5, 1.0, 0.4325], ["C", 0.6667, 0.3333, 0.4325], ["C", 0.8333, 0.6667, 0.4325], ["C", 0.8333, 0.1667, 0.4325], ["Si", 1.0, 0.5, 0.3899], ["Si", 0.1667, 0.8333, 0.3899], ["Si", 0.0, 0.0, 0.3899], ["Si", 0.1667, 0.3333, 0.3899], ["Si", 0.3333, 0.6667, 0.3899], ["Si", 0.3333, 0.1667, 0.3899], ["Si", 0.5, 0.5, 0.3899], ["Si", 0.6667, 0.8333, 0.3899], ["Si", 0.5, 1.0, 0.3899], ["Si", 0.6667, 0.3333, 0.3899], ["Si", 0.8333, 0.6667, 0.3899], ["Si", 0.8333, 0.1667, 0.3899], ["C", 0.1667, 0.6667, 0.3757], ["C", 0.3333, 0.0, 0.3757], ["C", 0.1667, 0.1667, 0.3757], ["C", 0.3333, 0.5, 0.3757], ["C", 0.5, 0.8333, 0.3757], ["C", 0.5, 0.3333, 0.3757], ["C", 0.6667, 0.6667, 0.3757], ["C", 0.8333, 0.0, 0.3757], ["C", 0.6667, 0.1667, 0.3757], ["C", 0.8333, 0.5, 0.3757], ["C", 0.0, 0.8333, 0.3757], ["C", 0.0, 0.3333, 0.3757], ["H", 0.1667, 0.6667, 0.3516], ["H", 0.3333, 0.0, 0.3516], ["H", 0.1667, 0.1667, 0.3516], ["H", 0.3333, 0.5, 0.3516], ["H", 0.5, 0.8333, 0.3516], ["H", 0.5, 0.3333, 0.3516], ["H", 0.6667, 0.6667, 0.3516], ["H", 0.8333, 0.0, 0.3516], ["H", 0.6667, 0.1667, 0.3516], ["H", 0.8333, 0.5, 0.3516], ["H", 0.0, 0.8333, 0.3516], ["H", 0.0, 0.3333, 0.3516], ["Si", 0.003, 0.4953, 0.9993], ["Si", 0.1652, 0.8314, 0.9975], ["Si", 0.0046, 0.01, 0.9975], ["Si", 0.1795, 0.3407, 0.0001], ["Si", 0.3389, 0.6725, 0.0001], ["Si", 0.3384, 0.17, 0.9985], ["Si", 0.5057, 0.5055, 0.0009], ["Si", 0.6734, 0.8341, 0.002], ["Si", 0.4978, 0.0009, 0.0005], ["Si", 0.672, 0.3371, 0.0002], ["Si", 0.8394, 0.6711, 0.9996], ["Si", 0.8227, 0.1566, 0.0004], ["C", 0.1682, 0.6666, 0.0132], ["C", 0.3312, 0.9999, 0.0131], ["C", 0.1738, 0.1714, 0.0133], ["C", 0.3403, 0.5068, 0.0148], ["C", 0.5053, 0.8375, 0.0144], ["C", 0.5034, 0.3366, 0.0137], ["C", 0.6716, 0.6674, 0.0148], ["C", 0.8363, 0.0004, 0.015], ["C", 0.6643, 0.1679, 0.0146], ["C", 0.8389, 0.5031, 0.0137], ["C", 0.0035, 0.8392, 0.0127], ["C", 0.0006, 0.3268, 0.0127], ["Si", 0.1666, 0.6668, 0.056], ["Si", 0.3322, 0.9998, 0.0561], ["Si", 0.1678, 0.1671, 0.0561], ["Si", 0.3344, 0.5011, 0.057], ["Si", 0.5008, 0.8342, 0.0568], ["Si", 0.5001, 0.3336, 0.0564], ["Si", 0.6676, 0.6666, 0.057], ["Si", 0.8344, 0.0003, 0.0569], ["Si", 0.6661, 0.1669, 0.0569], ["Si", 0.8346, 0.5008, 0.0563], ["Si", 0.0009, 0.8348, 0.0557], ["Si", 0.0, 0.3318, 0.056], ["C", 0.1667, 0.5, 0.0707], ["C", 0.3333, 0.8333, 0.0707], ["C", 0.1667, 1.0, 0.0707], ["C", 0.3333, 0.3333, 0.0707], ["C", 0.5, 0.6667, 0.0707], ["C", 0.5, 0.1667, 0.0707], ["C", 0.6667, 0.5, 0.0707], ["C", 0.8333, 0.8333, 0.0707], ["C", 0.6667, 1.0, 0.0707], ["C", 0.8333, 0.3333, 0.0707], ["C", 0.0, 0.6667, 0.0707], ["C", 0.0, 0.1667, 0.0707], ["Si", 0.1667, 0.5, 0.1133], ["Si", 0.3333, 0.8333, 0.1133], ["Si", 0.1667, 1.0, 0.1133], ["Si", 0.3333, 0.3333, 0.1133], ["Si", 0.5, 0.6667, 0.1133], ["Si", 0.5, 0.1667, 0.1133], ["Si", 0.6667, 0.5, 0.1133], ["Si", 0.8333, 0.8333, 0.1133], ["Si", 0.6667, 1.0, 0.1133], ["Si", 0.8333, 0.3333, 0.1133], ["Si", 0.0, 0.6667, 0.1133], ["Si", 0.0, 0.1667, 0.1133], ["C", 0.1667, 0.6667, 0.1275], ["C", 0.3333, 0.0, 0.1275], ["C", 0.1667, 0.1667, 0.1275], ["C", 0.3333, 0.5, 0.1275], ["C", 0.5, 0.8333, 0.1275], ["C", 0.5, 0.3333, 0.1275], ["C", 0.6667, 0.6667, 0.1275], ["C", 0.8333, 0.0, 0.1275], ["C", 0.6667, 0.1667, 0.1275], ["C", 0.8333, 0.5, 0.1275], ["C", 0.0, 0.8333, 0.1275], ["C", 0.0, 0.3333, 0.1275], ["Si", 0.1667, 0.6667, 0.1699], ["Si", 0.3333, 0.0, 0.1699], ["Si", 0.1667, 0.1667, 0.1699], ["Si", 0.3333, 0.5, 0.1699], ["Si", 0.5, 0.8333, 0.1699], ["Si", 0.5, 0.3333, 0.1699], ["Si", 0.6667, 0.6667, 0.1699], ["Si", 0.8333, 0.0, 0.1699], ["Si", 0.6667, 0.1667, 0.1699], ["Si", 0.8333, 0.5, 0.1699], ["Si", 0.0, 0.8333, 0.1699], ["Si", 0.0, 0.3333, 0.1699], ["C", 1.0, 0.5, 0.1839], ["C", 0.1667, 0.8333, 0.1839], ["C", 0.0, 0.0, 0.1839], ["C", 0.1667, 0.3333, 0.1839], ["C", 0.3333, 0.6667, 0.1839], ["C", 0.3333, 0.1667, 0.1839], ["C", 0.5, 0.5, 0.1839], ["C", 0.6667, 0.8333, 0.1839], ["C", 0.5, 1.0, 0.1839], ["C", 0.6667, 0.3333, 0.1839], ["C", 0.8333, 0.6667, 0.1839], ["C", 0.8333, 0.1667, 0.1839], ["Si", 1.0, 0.5, 0.2265], ["Si", 0.1667, 0.8333, 0.2265], ["Si", 0.0, 0.0, 0.2265], ["Si", 0.1667, 0.3333, 0.2265], ["Si", 0.3333, 0.6667, 0.2265], ["Si", 0.3333, 0.1667, 0.2265], ["Si", 0.5, 0.5, 0.2265], ["Si", 0.6667, 0.8333, 0.2265], ["Si", 0.5, 1.0, 0.2265], ["Si", 0.6667, 0.3333, 0.2265], ["Si", 0.8333, 0.6667, 0.2265], ["Si", 0.8333, 0.1667, 0.2265], ["C", 0.1667, 0.6667, 0.2407], ["C", 0.3333, 0.0, 0.2407], ["C", 0.1667, 0.1667, 0.2407], ["C", 0.3333, 0.5, 0.2407], ["C", 0.5, 0.8333, 0.2407], ["C", 0.5, 0.3333, 0.2407], ["C", 0.6667, 0.6667, 0.2407], ["C", 0.8333, 0.0, 0.2407], ["C", 0.6667, 0.1667, 0.2407], ["C", 0.8333, 0.5, 0.2407], ["C", 0.0, 0.8333, 0.2407], ["C", 0.0, 0.3333, 0.2407], ["H", 0.1667, 0.6667, 0.2648], ["H", 0.3333, 0.0, 0.2648], ["H", 0.1667, 0.1667, 0.2648], ["H", 0.3333, 0.5, 0.2648], ["H", 0.5, 0.8333, 0.2648], ["H", 0.5, 0.3333, 0.2648], ["H", 0.6667, 0.6667, 0.2648], ["H", 0.8333, 0.0, 0.2648], ["H", 0.6667, 0.1667, 0.2648], ["H", 0.8333, 0.5, 0.2648], ["H", 0.0, 0.8333, 0.2648], ["H", 0.0, 0.3333, 0.2648], ["La", 0.3023, 0.9733, 0.9222], ["O", 0.6697, 0.3208, 0.6519], ["Hf", 0.721, 0.7118, 0.9303], ["O", 0.7993, 0.8889, 0.8366], ["Hf", 0.5955, 0.9119, 0.7626], ["O", 0.5136, 0.5144, 0.9627], ["La", 0.6884, 0.4779, 0.6845], ["O", 0.6834, 0.5048, 0.7417], ["O", 0.0582, 0.4814, 0.768], ["La", 0.5746, 0.2275, 0.7502], ["O", 0.8589, 0.343, 0.9021], ["O", 0.5308, 0.0298, 0.7894], ["Hf", 0.1846, 0.7538, 0.8496], ["O", 0.9707, 0.8804, 0.753], ["Hf", 0.2386, 0.5048, 0.7495], ["O", 0.6714, 0.8415, 0.6554], ["O", 0.8127, 0.1596, 0.8511], ["La", 0.2787, 0.3169, 0.6878], ["O", 0.0586, 0.175, 0.8836], ["O", 0.8538, 0.6879, 0.8018], ["O", 0.9956, 0.5145, 0.6529], ["La", 0.9962, 0.2347, 0.9355], ["O", 0.1691, 0.2752, 0.7474], ["Hf", 0.7864, 0.5077, 0.8287], ["O", 0.1754, 0.4924, 0.9115], ["O", 0.8085, 0.0301, 0.7759], ["O", 0.8542, 0.8457, 0.9008], ["La", 0.9592, 0.5831, 0.9247], ["Hf", 0.2659, 0.2928, 0.8075], ["O", 0.1072, 0.332, 0.8147], ["O", 0.5204, 0.998, 0.9044], ["O", 0.4015, 0.4762, 0.7841], ["La", 0.1008, 0.4026, 0.8643], ["O", 0.4743, 0.2178, 0.7056], ["O", 0.4206, 0.5132, 0.7207], ["O", 0.8288, 0.6761, 0.6534], ["O", 0.5965, 0.0287, 0.7289], ["Hf", 0.1298, 0.6589, 0.6832], ["O", 0.2892, 0.6489, 0.8468], ["O", 0.6972, 0.5263, 0.9137], ["O", 0.8391, 0.677, 0.9626], ["O", 0.683, 0.8295, 0.9649], ["O", 0.3125, 0.6711, 0.6545], ["O", 0.1504, 0.3337, 0.6521], ["Hf", 0.4806, 0.3544, 0.8669], ["La", 0.8858, 0.2535, 0.7976], ["O", 0.3677, 0.2043, 0.8325], ["O", 0.1593, 0.8218, 0.9607], ["O", 0.9803, 0.5578, 0.8441], ["O", 0.782, 0.1227, 0.9642], ["O", 0.541, 0.7276, 0.9163], ["Hf", 0.872, 0.0077, 0.8741], ["O", 0.6436, 0.7575, 0.7868], ["Hf", 0.3518, 0.5396, 0.9333], ["La", 0.9119, 0.8602, 0.6918], ["O", 0.3219, 0.1615, 0.652], ["O", 0.0071, 0.0412, 0.962], ["O", 0.2973, 0.845, 0.7038], ["O", 0.3423, 0.4171, 0.8461], ["O", 0.1744, 0.0476, 0.7079], ["O", 0.1369, 0.7689, 0.8924], ["O", 0.9977, 0.0084, 0.6533], ["O", 0.6717, 0.7909, 0.7264], ["Hf", 0.343, 0.0295, 0.6828], ["O", 0.6733, 0.3426, 0.9634], ["Hf", 0.6115, 0.9428, 0.9373], ["O", 0.4862, 0.9913, 0.9634], ["O", 0.483, 0.9994, 0.655], ["O", 0.4968, 0.4861, 0.6552], ["O", 0.355, 0.6812, 0.9635], ["O", 0.7736, 0.0547, 0.907], ["O", 0.1657, 0.8431, 0.6543], ["Hf", 0.3618, 0.026, 0.812], ["O", 0.5019, 0.2263, 0.9006], ["O", 0.6289, 0.5438, 0.8476], ["O", 0.4093, 0.7136, 0.7562], ["Hf", 0.687, 0.1875, 0.8828], ["O", 0.3431, 0.1478, 0.7727], ["O", 0.1826, 0.8395, 0.8068], ["Hf", 0.8723, 0.8897, 0.7952], ["Hf", 0.5727, 0.6059, 0.7515], ["O", 0.2125, 0.3682, 0.9635], ["O", 0.4073, 0.4101, 0.9065], ["Hf", 0.1504, 0.0807, 0.7521], ["O", 0.084, 0.0763, 0.7975], ["O", 0.1819, 0.5389, 0.7099], ["O", 0.7699, 0.3959, 0.7912], ["O", 0.3644, 0.9546, 0.8519], ["O", 0.9642, 0.6573, 0.7071], ["O", 0.6551, 0.3165, 0.8522], ["Hf", 0.5285, 0.3522, 0.9368], ["La", 0.96, 0.6339, 0.7606], ["O", 0.3588, 0.1825, 0.961], ["La", 0.4962, 0.798, 0.6917], ["La", 0.5082, 0.664, 0.8325], ["O", 0.9997, 0.4742, 0.9631]]}, "structure_after_r2scan": {"lattice_angstrom": [[9.228, 5.328, 0.0], [-9.228, 5.328, 0.0], [0.0, 0.0, 44.459]], "sites_fractional": [["Si", 0.9951, 0.5018, 0.6163], ["Si", 0.1622, 0.8332, 0.617], ["Si", 0.0005, 0.0028, 0.6176], ["Si", 0.162, 0.3328, 0.6159], ["Si", 0.3265, 0.6649, 0.6174], ["Si", 0.3297, 0.1655, 0.6155], ["Si", 0.4947, 0.4962, 0.6178], ["Si", 0.6633, 0.8313, 0.6183], ["Si", 0.494, 0.996, 0.6177], ["Si", 0.665, 0.3321, 0.616], ["Si", 0.8288, 0.6666, 0.617], ["Si", 0.8307, 0.1658, 0.6087], ["C", 0.1629, 0.6671, 0.6022], ["C", 0.3303, 0.9984, 0.6024], ["C", 0.1641, 0.1672, 0.6019], ["C", 0.3302, 0.5, 0.6029], ["C", 0.497, 0.8318, 0.6035], ["C", 0.4977, 0.332, 0.6023], ["C", 0.6619, 0.6652, 0.6032], ["C", 0.831, 0.9983, 0.6028], ["C", 0.6617, 0.1627, 0.6025], ["C", 0.8297, 0.5003, 0.6021], ["C", 0.9966, 0.8338, 0.603], ["C", 0.996, 0.3345, 0.6017], ["Si", 0.1661, 0.6673, 0.56], ["Si", 0.3325, 0.9989, 0.56], ["Si", 0.1666, 0.1665, 0.5598], ["Si", 0.3336, 0.5003, 0.5603], ["Si", 0.499, 0.8324, 0.5606], ["Si", 0.4997, 0.3338, 0.56], ["Si", 0.6651, 0.6659, 0.5605], ["Si", 0.8329, 0.9989, 0.5594], ["Si", 0.6651, 0.1656, 0.5591], ["Si", 0.8327, 0.5009, 0.5599], ["Si", 0.9998, 0.8334, 0.5603], ["Si", 0.9998, 0.3341, 0.5589], ["C", 0.1667, 0.5, 0.5457], ["C", 0.3333, 0.8333, 0.5457], ["C", 0.1667, 1.0, 0.5457], ["C", 0.3333, 0.3333, 0.5457], ["C", 0.5, 0.6667, 0.5457], ["C", 0.5, 0.1667, 0.5457], ["C", 0.6667, 0.5, 0.5457], ["C", 0.8333, 0.8333, 0.5457], ["C", 0.6667, 1.0, 0.5457], ["C", 0.8333, 0.3333, 0.5457], ["C", 0.0, 0.6667, 0.5457], ["C", 0.0, 0.1667, 0.5457], ["Si", 0.1667, 0.5, 0.5031], ["Si", 0.3333, 0.8333, 0.5031], ["Si", 0.1667, 1.0, 0.5031], ["Si", 0.3333, 0.3333, 0.5031], ["Si", 0.5, 0.6667, 0.5031], ["Si", 0.5, 0.1667, 0.5031], ["Si", 0.6667, 0.5, 0.5031], ["Si", 0.8333, 0.8333, 0.5031], ["Si", 0.6667, 1.0, 0.5031], ["Si", 0.8333, 0.3333, 0.5031], ["Si", 0.0, 0.6667, 0.5031], ["Si", 0.0, 0.1667, 0.5031], ["C", 0.1667, 0.6667, 0.4889], ["C", 0.3333, 0.0, 0.4889], ["C", 0.1667, 0.1667, 0.4889], ["C", 0.3333, 0.5, 0.4889], ["C", 0.5, 0.8333, 0.4889], ["C", 0.5, 0.3333, 0.4889], ["C", 0.6667, 0.6667, 0.4889], ["C", 0.8333, 0.0, 0.4889], ["C", 0.6667, 0.1667, 0.4889], ["C", 0.8333, 0.5, 0.4889], ["C", 0.0, 0.8333, 0.4889], ["C", 0.0, 0.3333, 0.4889], ["Si", 0.1667, 0.6667, 0.4465], ["Si", 0.3333, 0.0, 0.4465], ["Si", 0.1667, 0.1667, 0.4465], ["Si", 0.3333, 0.5, 0.4465], ["Si", 0.5, 0.8333, 0.4465], ["Si", 0.5, 0.3333, 0.4465], ["Si", 0.6667, 0.6667, 0.4465], ["Si", 0.8333, 0.0, 0.4465], ["Si", 0.6667, 0.1667, 0.4465], ["Si", 0.8333, 0.5, 0.4465], ["Si", 0.0, 0.8333, 0.4465], ["Si", 0.0, 0.3333, 0.4465], ["C", 1.0, 0.5, 0.4325], ["C", 0.1667, 0.8333, 0.4325], ["C", 0.0, 0.0, 0.4325], ["C", 0.1667, 0.3333, 0.4325], ["C", 0.3333, 0.6667, 0.4325], ["C", 0.3333, 0.1667, 0.4325], ["C", 0.5, 0.5, 0.4325], ["C", 0.6667, 0.8333, 0.4325], ["C", 0.5, 1.0, 0.4325], ["C", 0.6667, 0.3333, 0.4325], ["C", 0.8333, 0.6667, 0.4325], ["C", 0.8333, 0.1667, 0.4325], ["Si", 1.0, 0.5, 0.3899], ["Si", 0.1667, 0.8333, 0.3899], ["Si", 0.0, 0.0, 0.3899], ["Si", 0.1667, 0.3333, 0.3899], ["Si", 0.3333, 0.6667, 0.3899], ["Si", 0.3333, 0.1667, 0.3899], ["Si", 0.5, 0.5, 0.3899], ["Si", 0.6667, 0.8333, 0.3899], ["Si", 0.5, 1.0, 0.3899], ["Si", 0.6667, 0.3333, 0.3899], ["Si", 0.8333, 0.6667, 0.3899], ["Si", 0.8333, 0.1667, 0.3899], ["C", 0.1667, 0.6667, 0.3757], ["C", 0.3333, 0.0, 0.3757], ["C", 0.1667, 0.1667, 0.3757], ["C", 0.3333, 0.5, 0.3757], ["C", 0.5, 0.8333, 0.3757], ["C", 0.5, 0.3333, 0.3757], ["C", 0.6667, 0.6667, 0.3757], ["C", 0.8333, 0.0, 0.3757], ["C", 0.6667, 0.1667, 0.3757], ["C", 0.8333, 0.5, 0.3757], ["C", 0.0, 0.8333, 0.3757], ["C", 0.0, 0.3333, 0.3757], ["H", 0.1667, 0.6667, 0.3516], ["H", 0.3333, 0.0, 0.3516], ["H", 0.1667, 0.1667, 0.3516], ["H", 0.3333, 0.5, 0.3516], ["H", 0.5, 0.8333, 0.3516], ["H", 0.5, 0.3333, 0.3516], ["H", 0.6667, 0.6667, 0.3516], ["H", 0.8333, 0.0, 0.3516], ["H", 0.6667, 0.1667, 0.3516], ["H", 0.8333, 0.5, 0.3516], ["H", 0.0, 0.8333, 0.3516], ["H", 0.0, 0.3333, 0.3516], ["Si", 0.0027, 0.4943, 0.9994], ["Si", 0.1647, 0.8296, 0.9981], ["Si", 0.0041, 0.0082, 0.9979], ["Si", 0.1787, 0.3387, 0.0002], ["Si", 0.3389, 0.6707, 0.0001], ["Si", 0.338, 0.1678, 0.9988], ["Si", 0.5052, 0.5031, 0.001], ["Si", 0.6736, 0.8321, 0.0022], ["Si", 0.4976, 0.9988, 0.0009], ["Si", 0.6721, 0.3355, 0.0005], ["Si", 0.8394, 0.6692, 0.9998], ["Si", 0.8222, 0.1549, 0.0006], ["C", 0.1685, 0.6651, 0.0133], ["C", 0.3312, 0.9982, 0.0133], ["C", 0.1735, 0.1698, 0.0134], ["C", 0.3398, 0.505, 0.0147], ["C", 0.5053, 0.8355, 0.0144], ["C", 0.5033, 0.3348, 0.0138], ["C", 0.6713, 0.6653, 0.0148], ["C", 0.836, 0.999, 0.0152], ["C", 0.6642, 0.1663, 0.0147], ["C", 0.8389, 0.5016, 0.0138], ["C", 0.0031, 0.8376, 0.0128], ["C", 0.0002, 0.3257, 0.0126], ["Si", 0.1667, 0.6665, 0.056], ["Si", 0.3322, 0.9995, 0.0561], ["Si", 0.1678, 0.1668, 0.0561], ["Si", 0.3344, 0.5008, 0.0569], ["Si", 0.5008, 0.8338, 0.0568], ["Si", 0.5001, 0.3334, 0.0565], ["Si", 0.6676, 0.6662, 0.057], ["Si", 0.8342, 0.9999, 0.0569], ["Si", 0.666, 0.1665, 0.0569], ["Si", 0.8346, 0.5006, 0.0564], ["Si", 0.0007, 0.8345, 0.0558], ["Si", 0.9998, 0.3312, 0.056], ["C", 0.1667, 0.5, 0.0707], ["C", 0.3333, 0.8333, 0.0707], ["C", 0.1667, 1.0, 0.0707], ["C", 0.3333, 0.3333, 0.0707], ["C", 0.5, 0.6667, 0.0707], ["C", 0.5, 0.1667, 0.0707], ["C", 0.6667, 0.5, 0.0707], ["C", 0.8333, 0.8333, 0.0707], ["C", 0.6667, 1.0, 0.0707], ["C", 0.8333, 0.3333, 0.0707], ["C", 0.0, 0.6667, 0.0707], ["C", 0.0, 0.1667, 0.0707], ["Si", 0.1667, 0.5, 0.1133], ["Si", 0.3333, 0.8333, 0.1133], ["Si", 0.1667, 1.0, 0.1133], ["Si", 0.3333, 0.3333, 0.1133], ["Si", 0.5, 0.6667, 0.1133], ["Si", 0.5, 0.1667, 0.1133], ["Si", 0.6667, 0.5, 0.1133], ["Si", 0.8333, 0.8333, 0.1133], ["Si", 0.6667, 1.0, 0.1133], ["Si", 0.8333, 0.3333, 0.1133], ["Si", 0.0, 0.6667, 0.1133], ["Si", 0.0, 0.1667, 0.1133], ["C", 0.1667, 0.6667, 0.1275], ["C", 0.3333, 0.0, 0.1275], ["C", 0.1667, 0.1667, 0.1275], ["C", 0.3333, 0.5, 0.1275], ["C", 0.5, 0.8333, 0.1275], ["C", 0.5, 0.3333, 0.1275], ["C", 0.6667, 0.6667, 0.1275], ["C", 0.8333, 0.0, 0.1275], ["C", 0.6667, 0.1667, 0.1275], ["C", 0.8333, 0.5, 0.1275], ["C", 0.0, 0.8333, 0.1275], ["C", 0.0, 0.3333, 0.1275], ["Si", 0.1667, 0.6667, 0.1699], ["Si", 0.3333, 0.0, 0.1699], ["Si", 0.1667, 0.1667, 0.1699], ["Si", 0.3333, 0.5, 0.1699], ["Si", 0.5, 0.8333, 0.1699], ["Si", 0.5, 0.3333, 0.1699], ["Si", 0.6667, 0.6667, 0.1699], ["Si", 0.8333, 0.0, 0.1699], ["Si", 0.6667, 0.1667, 0.1699], ["Si", 0.8333, 0.5, 0.1699], ["Si", 0.0, 0.8333, 0.1699], ["Si", 0.0, 0.3333, 0.1699], ["C", 1.0, 0.5, 0.1839], ["C", 0.1667, 0.8333, 0.1839], ["C", 0.0, 0.0, 0.1839], ["C", 0.1667, 0.3333, 0.1839], ["C", 0.3333, 0.6667, 0.1839], ["C", 0.3333, 0.1667, 0.1839], ["C", 0.5, 0.5, 0.1839], ["C", 0.6667, 0.8333, 0.1839], ["C", 0.5, 1.0, 0.1839], ["C", 0.6667, 0.3333, 0.1839], ["C", 0.8333, 0.6667, 0.1839], ["C", 0.8333, 0.1667, 0.1839], ["Si", 1.0, 0.5, 0.2265], ["Si", 0.1667, 0.8333, 0.2265], ["Si", 0.0, 0.0, 0.2265], ["Si", 0.1667, 0.3333, 0.2265], ["Si", 0.3333, 0.6667, 0.2265], ["Si", 0.3333, 0.1667, 0.2265], ["Si", 0.5, 0.5, 0.2265], ["Si", 0.6667, 0.8333, 0.2265], ["Si", 0.5, 1.0, 0.2265], ["Si", 0.6667, 0.3333, 0.2265], ["Si", 0.8333, 0.6667, 0.2265], ["Si", 0.8333, 0.1667, 0.2265], ["C", 0.1667, 0.6667, 0.2407], ["C", 0.3333, 0.0, 0.2407], ["C", 0.1667, 0.1667, 0.2407], ["C", 0.3333, 0.5, 0.2407], ["C", 0.5, 0.8333, 0.2407], ["C", 0.5, 0.3333, 0.2407], ["C", 0.6667, 0.6667, 0.2407], ["C", 0.8333, 0.0, 0.2407], ["C", 0.6667, 0.1667, 0.2407], ["C", 0.8333, 0.5, 0.2407], ["C", 0.0, 0.8333, 0.2407], ["C", 0.0, 0.3333, 0.2407], ["H", 0.1667, 0.6667, 0.2648], ["H", 0.3333, 0.0, 0.2648], ["H", 0.1667, 0.1667, 0.2648], ["H", 0.3333, 0.5, 0.2648], ["H", 0.5, 0.8333, 0.2648], ["H", 0.5, 0.3333, 0.2648], ["H", 0.6667, 0.6667, 0.2648], ["H", 0.8333, 0.0, 0.2648], ["H", 0.6667, 0.1667, 0.2648], ["H", 0.8333, 0.5, 0.2648], ["H", 0.0, 0.8333, 0.2648], ["H", 0.0, 0.3333, 0.2648], ["La", 0.303, 0.9693, 0.924], ["O", 0.6696, 0.3216, 0.652], ["Hf", 0.7202, 0.7057, 0.9306], ["O", 0.8087, 0.8828, 0.8367], ["Hf", 0.5953, 0.8955, 0.762], ["O", 0.5127, 0.5097, 0.9627], ["La", 0.6648, 0.4667, 0.6849], ["O", 0.6839, 0.4918, 0.742], ["O", 0.059, 0.4687, 0.7676], ["La", 0.5754, 0.2111, 0.7498], ["O", 0.8581, 0.3333, 0.9024], ["O", 0.5324, 0.0148, 0.7884], ["Hf", 0.1904, 0.7473, 0.8503], ["O", 0.9733, 0.8689, 0.7529], ["Hf", 0.2357, 0.4875, 0.749], ["O", 0.6707, 0.8378, 0.6548], ["O", 0.8126, 0.1493, 0.8512], ["La", 0.2628, 0.3004, 0.6875], ["O", 0.059, 0.1662, 0.8845], ["O", 0.8559, 0.6749, 0.8019], ["O", 0.9984, 0.5088, 0.6526], ["La", 0.9946, 0.2294, 0.936], ["O", 0.1616, 0.2589, 0.7446], ["Hf", 0.7889, 0.4961, 0.8291], ["O", 0.1748, 0.4877, 0.9114], ["O", 0.806, 0.0129, 0.7756], ["O", 0.8572, 0.8383, 0.9014], ["La", 0.959, 0.5778, 0.9244], ["Hf", 0.2661, 0.2794, 0.8087], ["O", 0.1068, 0.3183, 0.8151], ["O", 0.5195, 0.9897, 0.9051], ["O", 0.395, 0.4567, 0.7835], ["La", 0.0983, 0.3937, 0.8645], ["O", 0.4743, 0.2075, 0.7057], ["O", 0.4232, 0.4924, 0.7198], ["O", 0.8233, 0.6662, 0.6539], ["O", 0.6005, 0.0153, 0.7285], ["Hf", 0.1326, 0.6484, 0.683], ["O", 0.287, 0.6341, 0.8471], ["O", 0.6972, 0.5208, 0.9137], ["O", 0.8391, 0.6721, 0.9627], ["O", 0.6835, 0.825, 0.9651], ["O", 0.3139, 0.6684, 0.6541], ["O", 0.146, 0.3318, 0.6517], ["Hf", 0.4822, 0.3449, 0.8675], ["La", 0.8835, 0.2336, 0.7981], ["O", 0.3657, 0.1877, 0.8339], ["O", 0.1587, 0.8195, 0.9613], ["O", 0.9819, 0.5509, 0.8459], ["O", 0.7807, 0.1186, 0.9644], ["O", 0.5411, 0.7208, 0.9164], ["Hf", 0.8741, 0.9995, 0.8749], ["O", 0.6423, 0.7416, 0.7874], ["Hf", 0.3514, 0.5344, 0.9334], ["La", 0.92, 0.8502, 0.6916], ["O", 0.3221, 0.1568, 0.6522], ["O", 0.0056, 0.0393, 0.9623], ["O", 0.301, 0.8364, 0.7033], ["O", 0.343, 0.4052, 0.8465], ["O", 0.1743, 0.0356, 0.7078], ["O", 0.1433, 0.7706, 0.8925], ["O", 0.9986, 0.0075, 0.6539], ["O", 0.6698, 0.7739, 0.7264], ["Hf", 0.3424, 0.02, 0.6824], ["O", 0.674, 0.3399, 0.9637], ["Hf", 0.6114, 0.9371, 0.9382], ["O", 0.4859, 0.9867, 0.9638], ["O", 0.4847, 0.9953, 0.6547], ["O", 0.4882, 0.4817, 0.6548], ["O", 0.3573, 0.6782, 0.9634], ["O", 0.7726, 0.0448, 0.9072], ["O", 0.1639, 0.8369, 0.6546], ["Hf", 0.3683, 0.016, 0.8125], ["O", 0.5031, 0.2194, 0.9015], ["O", 0.6292, 0.5317, 0.8468], ["O", 0.4101, 0.6951, 0.7556], ["Hf", 0.6864, 0.1767, 0.8832], ["O", 0.3443, 0.1357, 0.773], ["O", 0.1838, 0.8351, 0.8087], ["Hf", 0.8733, 0.8754, 0.7952], ["Hf", 0.5684, 0.5893, 0.7517], ["O", 0.2112, 0.365, 0.9635], ["O", 0.4077, 0.4036, 0.9067], ["Hf", 0.1517, 0.0698, 0.7523], ["O", 0.083, 0.0661, 0.7971], ["O", 0.1844, 0.5259, 0.7091], ["O", 0.7724, 0.3809, 0.792], ["O", 0.3828, 0.9392, 0.8507], ["O", 0.9703, 0.6512, 0.7072], ["O", 0.6552, 0.3057, 0.8526], ["Hf", 0.529, 0.3475, 0.9374], ["La", 0.9541, 0.6158, 0.7598], ["O", 0.3581, 0.1784, 0.9614], ["La", 0.5002, 0.7911, 0.691], ["La", 0.5079, 0.6541, 0.8336], ["O", 0.9996, 0.474, 0.9632]]}, "definitions": "The barrier for holes is the channel's valence edge less the insulator's, and that for electrons is the insulator's conduction edge less the channel's. By our own rule, the glass's valence edge passes over one filled level for every 20 anions, which in oxides usually puts it 0.2 to 0.7 eV under the highest, and with nitrogen can put it further. Its conduction edge passes over up to as many empty levels that are spread over fewer than ten atoms.", "run_times": ["r²SCAN and HSE06 on the channel's crystal (8 atoms): 8 s on 16 vCPUs (Intel Xeon).", "melt, quench and vibrations of the glass with PET-MAD, 6 runs (98 atoms): 1,473 to 1,861 s each on 4 vCPUs (AMD EPYC).", "r²SCAN relaxation of the glass in the DFT code, 6 runs (98 atoms): 194 to 507 s each on 16 vCPUs (AMD EPYC, Intel Xeon).", "levels of the glass in the DFT code, once with HSE06 and twice with dielectric-dependent PBE0, 6 runs (98 atoms): 481 to 1,260 s each on 16 vCPUs (AMD EPYC, Intel Xeon).", "melt and quench of the insulator on the channel with PET-MAD, 10 runs (264 atoms): 728 to 1,392 s each on 16 vCPUs (AMD EPYC, Intel Xeon).", "r²SCAN relaxation of the stack in the DFT code, 10 runs (360 atoms): 222 to 858 s each on 16 vCPUs (AMD EPYC, Intel Xeon)."]}